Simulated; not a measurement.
{"formula": "Ta5Se2", "space_group": "I4/mmm", "property": "plasma frequency and Fermi velocity", "method": {"name": "r²SCAN+rVV10", "program": "The DFT code and BoltzTraP2 26.3.1", "known_error": "In our tests on 28 metals, its plasma frequencies missed the measured ones by 13% in the median and were mostly too high, most of all in the magnets Fe and FeSn, at 1.7 and 2.6 times the measured."}, "notes": ["BoltzTraP2 interpolated the bands from 1003 irreducible k-points. The sums over the Fermi surface are at 300 K, without spin–orbit coupling. The plasma frequency is Drude's, unscreened. All electrons are taken to have one mean free path λ, which isn't calculated. Correlations that make electrons heavier are left out."], "structure": {"cell": {"a": 3.353, "c": 23.38}, "sites": [["Ta", "2a", 0, 0, 0], ["Ta", "4e", 0, 0, 0.1377], ["Ta", "4e", 0, 0, 0.4317], ["Se", "4e", 0, 0, 0.3098]], "relaxed_in": "r²SCAN+rVV10", "starting_structure": "a calculated one, made by putting other elements into a structure from the Materials Project or the Crystallography Open Database and relaxing it with the learned potential PET-OMat"}, "values": {"plasma_frequency_eV": 3.72, "rms_fermi_velocity_1e5_m_per_s": 4.09, "resistivity_times_mean_free_path_1e-16_ohm_m2": 15.7, "lowest_plasma_frequency_eV": 2.17, "highest_plasma_frequency_eV": 4.29, "resistivity_times_mean_free_path_along_best_axis_1e-16_ohm_m2": 11.9, "resistivity_times_mean_free_path_along_worst_axis_1e-16_ohm_m2": 44.5}, "ground_state": {"method": "r²SCAN+rVV10", "program": "dft", "energy_above_hull_meV_per_atom": 0, "magnetic_order": "none"}, "notes_on_the_results": {"notes": ["The plasma frequency is 4.29 eV in the ab plane and 2.17 along c, with a root mean square of 3.72.", "The resistivity times λ is 11.9 × 10⁻¹⁶ Ω m² in the ab plane and 44.5 along c, with a harmonic mean of 15.7."]}, "run_times": {"this_property": ["r²SCAN+rVV10 single point with band energies (7 atoms, 324 k-points, bands at 72 k-points): 12 s on 4 vCPUs (AMD EPYC).", "r²SCAN+rVV10 single point with band energies, 6 runs (7 atoms, 324 k-points): from 8 s (bands at 157 k-points) to 17 s (bands at 1,003 k-points) on 16 vCPUs (AMD EPYC), summing to 68 s.", "BoltzTraP2, band interpolation and Boltzmann transport, 4 runs (7 atoms, 7 bands): from 4 s (72 irreducible k-points) to 10 s (1,003 irreducible k-points) on 4 vCPUs (AMD EPYC), summing to 24 s.", "Together these used 21 vCPU-minutes."]}}